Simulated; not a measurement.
{"formula": "LiLa2FeO6", "space_group": "R-3", "property": "orbital make-up of the electronic states", "method": {"name": "r²SCAN+U (U = 2.5 eV on Fe), with Löwdin's projections of the states", "program": "our DFT code", "known_error": "In our tests on eleven compounds of Cr to Ni, VASP's U, which acts on other orbitals than our DFT code's, gave the d states 1 to 9 points more of the valence edge, in one made the lowest empty state another band's, and moved the d states' centre up by up to 0.4 eV and the anion's p down by up to 0.6 in the five where those were compared, while another choice of orbitals often changes a share by 10 to 60% of itself."}, "notes": ["Our DFT code projects the states on free atoms' orbitals, made orthogonal by Löwdin's method, and our own script averages over energy, so counts and shares are approximate.", "A shell's centre is the mean energy of the middle 80% of its filled states, over all its element's atoms, and its marks are the means around their 10% and 90% points. Its count includes its share of the bonds, so a formally empty shell has one too.", "What a shell has below the lowest energy that is counted, as in the 2s bands of N, O and F, is left out, so its count can be short.", "Energies are from the valence-band top, and states are counted down to −12 eV. A shell may have gaps between its marks, so its centre is a mean and needn't be a level. Weight in a distant band can pull a mark far out, and the centre too.", "The U lowers the filled states of the shell that it acts on and raises the empty ones, so these figures depend on its size.", "The shares of the highest filled and the lowest empty state are means over any states that are degenerate with them. Those within 0.3 eV can differ, since a flatter band nearby can outweigh that state.", "The rest of the states lies in shells that aren't named, such as most elements' outer s, or in no orbital, as between the atoms. Most metals' empty p shells aren't projected on, so their neighbours' counts and shares take in part of that weight.", "The d shell of La is wide enough to take in part of the neighbours' states, so its weight in the filled states can be too high.", "The f shell of La is empty in the free atom, so its count is mixed in from other states, and its weight in the filled states depends much on the projection.", "The remaining notes are on the crystal's structure and ground state.", "In our tests on oxides, the gap in r²SCAN with a U missed measured ones by 0.5 eV on average, and was about as often too wide as too narrow.", "r²SCAN+U can choose the wrong magnetic order, or give one to a crystal that really has none."], "values": {"filled_shells": {"La 5d": {"electrons_per_atom": 1.1, "centre_eV": -2.46, "lower_mark_eV": -4.3, "upper_mark_eV": -0.8}, "La 4f": {"electrons_per_atom": 0.2, "centre_eV": -1.59, "lower_mark_eV": -3.7, "upper_mark_eV": -0.5}, "Fe 3d": {"electrons_per_atom": 5.6, "centre_eV": -5.34, "lower_mark_eV": -6.6, "upper_mark_eV": -2.3}, "O 2p": {"electrons_per_atom": 4.8, "centre_eV": -2.0, "lower_mark_eV": -4.3, "upper_mark_eV": -0.4}}, "shares_within_0.3_eV_of_the_valence_band_top_percent": {"O 2p": 94, "La 5d": 2, "La 4f": 1, "Fe 3d": 1, "the rest": 3}, "shares_within_0.3_eV_of_the_conduction_band_bottom_percent": {"O 2p": 53, "Fe 3d": 38, "La 5d": 2, "La 4f": 1, "the rest": 6}, "shares_of_the_highest_filled_state_percent": {"O 2p": 97, "La 5d": 1, "the rest": 2}, "shares_of_the_lowest_empty_state_percent": {"O 2p": 50, "Fe 3d": 39, "La 5d": 2, "La 4f": 1, "the rest": 8}}, "structure": {"cell": {"a": 5.459, "c": 13.111}, "sites": [["Li", "3a", 0, 0, 0], ["La", "6c", 0, 0, 0.2497], ["Fe", "3b", 0, 0, 0.5], ["O", "18f", 0.0176, 0.4599, 0.2472]], "relaxed_in": "r²SCAN+U (U = 2.5 eV on Fe)", "starting_structure": "a calculated one from the Materials Project"}, "ground_state": {"method": "r²SCAN+U", "program": "our DFT code", "energy_above_hull_meV_per_atom": 0, "magnetic_order": "antiferromagnetic"}, "run_times": {"this_property": ["Our DFT code, r²SCAN+U single point with density of states (20 atoms, 100 k-points, 880-point k-mesh for the density of states, spin-polarised): 3.2 min on 16 vCPUs (AMD EPYC)."]}}